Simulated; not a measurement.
{"formula": "K2CdO2", "space_group": "Pbcn", "property": "Raman spectrum", "method": {"name": "harmonic modes at Γ, from force constants, Born charges and Raman tensors by perturbation theory in r²SCAN, with Placzek's formula for a powder's areas at 532 nm and 300 K, off resonance", "program": "The DFT code, with our own scripts for the modes, their symmetries and their areas", "known_error": "In our tests on 40 insulators, half of 110 measured Raman lines were met within 1.4%, and nine in ten within 7%; the line of largest area was the one that is measured strongest in 8 of 10 crystals (whose spectra we took from memory), and no efficiency was set against a measured one."}, "notes": ["Strongest means of largest area. Widths aren't calculated, and a narrow line may stand taller.", "Only a few kinds of bond are examined in naming a mode's motion, so it may also stretch others.", "The remaining notes are on the crystal's structure and ground state.", "The gap of an oxide of Zn, Cd, In or tetravalent Sn in r²SCAN is often half the real one."], "caution": "Some of these results are doubtful; see the notes after them.", "values": {"lines_allowed_by_symmetry": 30, "strongest_line_cm-1": 440, "strongest_line_percent_of_area": 18, "strongest_line_efficiency_1e-9_per_cm_per_sr": 48, "total_efficiency_1e-9_per_cm_per_sr": 270, "lines": [{"frequency_cm-1": 70, "symmetry": "B3g", "area_percent_of_strongest": 39, "kinetic_energy_and_motion": "Cd 64%, K 24%"}, {"frequency_cm-1": 71, "symmetry": "B1g", "area_percent_of_strongest": 20, "kinetic_energy_and_motion": "Cd 83%"}, {"frequency_cm-1": 73, "symmetry": "Ag", "area_percent_of_strongest": 29, "kinetic_energy_and_motion": "K 99%"}, {"frequency_cm-1": 84, "symmetry": "B2g", "area_percent_of_strongest": 2, "kinetic_energy_and_motion": "K 95%"}, {"frequency_cm-1": 92, "symmetry": "B3g", "area_percent_of_strongest": 17, "kinetic_energy_and_motion": "K 49%, Cd 28%, O 23%"}, {"frequency_cm-1": 93, "symmetry": "Ag", "area_percent_of_strongest": 32, "kinetic_energy_and_motion": "Cd 89%"}, {"frequency_cm-1": 94, "symmetry": "B2g", "area_percent_of_strongest": 35, "kinetic_energy_and_motion": "Cd 88%"}, {"frequency_cm-1": 111, "symmetry": "B3g", "area_percent_of_strongest": 12, "kinetic_energy_and_motion": "K 91%"}, {"frequency_cm-1": 112, "symmetry": "B1g", "area_percent_of_strongest": 5, "kinetic_energy_and_motion": "K 73%, Cd 22%"}, {"frequency_cm-1": 124, "symmetry": "B1g", "area_percent_of_strongest": "<1", "kinetic_energy_and_motion": "K 90%"}, {"frequency_cm-1": 139, "symmetry": "Ag", "area_percent_of_strongest": 43, "kinetic_energy_and_motion": "K 91%"}, {"frequency_cm-1": 143, "symmetry": "B2g", "area_percent_of_strongest": "<1", "kinetic_energy_and_motion": "K 83%, O 16%"}, {"frequency_cm-1": 158, "symmetry": "B3g", "area_percent_of_strongest": 5, "kinetic_energy_and_motion": "K 59%, Cd 33%"}, {"frequency_cm-1": 166, "symmetry": "Ag", "area_percent_of_strongest": 6, "kinetic_energy_and_motion": "K 88%"}, {"frequency_cm-1": 168, "symmetry": "B1g", "area_percent_of_strongest": "<1", "kinetic_energy_and_motion": "K 79%"}, {"frequency_cm-1": 171, "symmetry": "B2g", "area_percent_of_strongest": 5, "kinetic_energy_and_motion": "K 93%"}, {"frequency_cm-1": 189, "symmetry": "B1g", "area_percent_of_strongest": "<1", "kinetic_energy_and_motion": "Cd 62%, K 27%"}, {"frequency_cm-1": 194, "symmetry": "B3g", "area_percent_of_strongest": 3, "kinetic_energy_and_motion": "Cd 47%, K 32%, O 20%"}, {"frequency_cm-1": 201, "symmetry": "B3g", "area_percent_of_strongest": "<1", "kinetic_energy_and_motion": "O 47%, K 44%"}, {"frequency_cm-1": 209, "symmetry": "B1g", "area_percent_of_strongest": "<1", "kinetic_energy_and_motion": "O 78%, K 15%"}, {"frequency_cm-1": 213, "symmetry": "Ag", "area_percent_of_strongest": 64, "kinetic_energy_and_motion": "O 87%"}, {"frequency_cm-1": 282, "symmetry": "B2g", "area_percent_of_strongest": 11, "kinetic_energy_and_motion": "O 83%, K 16%"}, {"frequency_cm-1": 306, "symmetry": "B1g", "area_percent_of_strongest": "<1", "kinetic_energy_and_motion": "O 96%; stretches Cd–O"}, {"frequency_cm-1": 321, "symmetry": "B3g", "area_percent_of_strongest": 31, "kinetic_energy_and_motion": "O 99%; stretches Cd–O"}, {"frequency_cm-1": 344, "symmetry": "Ag", "area_percent_of_strongest": 38, "kinetic_energy_and_motion": "O 94%; stretches Cd–O"}, {"frequency_cm-1": 351, "symmetry": "B2g", "area_percent_of_strongest": 20, "kinetic_energy_and_motion": "O 94%; stretches Cd–O"}, {"frequency_cm-1": 419, "symmetry": "B3g", "area_percent_of_strongest": 15, "kinetic_energy_and_motion": "O 88%; stretches Cd–O"}, {"frequency_cm-1": 421, "symmetry": "B1g", "area_percent_of_strongest": 38, "kinetic_energy_and_motion": "O 89%; stretches Cd–O"}, {"frequency_cm-1": 440, "symmetry": "Ag", "area_percent_of_strongest": 100, "kinetic_energy_and_motion": "O 100%; stretches Cd–O"}, {"frequency_cm-1": 448, "symmetry": "B2g", "area_percent_of_strongest": "<1", "kinetic_energy_and_motion": "O 98%; stretches Cd–O"}], "optical_modes_by_where_symmetry_allows_them": {"Raman": "7Ag + 8B1g + 7B2g + 8B3g", "infrared": "7B1u + 6B2u + 7B3u", "neither Raman nor infrared": "7Au"}, "mean_electronic_permittivity": 3.34}, "structure": {"cell": {"a": 9.974, "b": 6.173, "c": 6.196}, "sites": [["K", "8d", 0.1554, 0.102, 0.1087], ["Cd", "4c", 0, 0.5388, 0.25], ["O", "8d", 0.0992, 0.3003, 0.4794]], "relaxed_in": "r²SCAN", "starting_structure": "a measured one from the Crystallography Open Database"}, "ground_state": {"method": "r²SCAN", "program": "dft", "energy_above_hull_meV_per_atom": 0, "magnetic_order": "none"}, "notes_on_the_results": {"notes": ["In the vibration at 440 cm⁻¹, with the largest move of an atom taken as 0.1 Å, the first-order changes of length include +0.05 to +0.09 Å for Cd–O (2.19 to 2.27 Å long, and changing most at 2.19) and −0.08 to +0.02 Å for K–O (2.65 to 2.87 Å long, and changing most at 2.66).", "With a least direct gap of only 1.88 eV in r²SCAN, the Raman strengths are rough, and in our test a gap of 1.2 eV gave ZnO the wrong strongest line. They grow fast as a gap narrows, so any error in the gap shows in them, and a laser of 2.33 eV that is near the real gap, or above it, gives other strengths, by resonance.", "A separate calculation of its harmonic spectrum, by frozen waves, found no imaginary mode at its own wavevectors.", "The remaining notes are on the crystal's structure and ground state.", "Learned potentials relaxed some other structures of this formula and put them higher, and DFT didn't calculate them, so one may still be lower."]}, "run_times": {"this_property": ["r²SCAN DFPT Γ-point phonons, permittivity and Born charges with their ground state (20 atoms, 36 k-points, further k-points of its own for the field's response): 97 s on 16 vCPUs (AMD EPYC).", "r²SCAN DFPT Raman tensors and χ⁽²⁾ with their ground state (20 atoms, 48 k-points, 75-point k-mesh for the density and further k-points of its own for the field's response): 7.0 min on 16 vCPUs (Intel Xeon).", "Together these used 2.3 vCPU-hours."]}}